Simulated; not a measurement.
{"formula": "NaCoCrF6", "space_group": "P-31c", "property": "band gap", "method": {"name": "HSE06, without phonons or spin–orbit coupling", "program": "dft", "known_error": "In our tests on 44 magnetic insulators of 3d metals, HSE06 missed the measured gap, mostly an edge of absorption, by 0.7 eV on average, and was usually too wide."}, "notes": ["Excitations within a partly filled d shell can absorb light far below this gap.", "Coordinates of k are in the reciprocal axes of the conventional cell.", "The remaining notes are on the crystal's structure and ground state.", "r²SCAN+U can choose the wrong magnetic order, or give one to a crystal that really has none."], "caution": "The crystal's structure or ground state is in some doubt; see the notes after the results.", "structure": {"cell": {"a": 5.24, "c": 9.544}, "sites": [["Na", "2b", 0, 0, 0], ["Co", "2c", "1/3", "2/3", 0.25], ["Cr", "2d", "2/3", "1/3", 0.25], ["F", "12i", 0.0188, 0.3663, 0.6411]], "relaxed_in": "r²SCAN+U (U = 2.3 eV on Co and 1 eV on Cr)", "starting_structure": "a calculated one from the Alexandria database"}, "values": {"band_gap_eV": 5.22, "gap_type": "direct", "valence_top_at": "M", "conduction_bottom_at": "M", "least_direct_gap_eV": 5.22, "sizes_of_the_largest_moments_within_atomic_spheres_μB": {"Co": 2.66, "Cr": 2.44}}, "ground_state": {"method": "r²SCAN+U", "program": "dft", "energy_above_hull_meV_per_atom": 7, "band_gap_eV": 4.1, "magnetic_order": "ferromagnetic", "kind_of_order_is_decided_in_this_method": false}, "notes_on_the_results": {"notes": ["Both edges belong to the minority spin.", "The conduction bands are as low at a point near k = (0.43, 0.14, 0.25), to within 0.01 eV.", "The remaining notes are on the crystal's structure and ground state.", "The magnetic order is undecided, since the lowest states are too close to rank with confidence."]}, "run_times": {"this_property": ["HSE06 single point with band energies (18 atoms, 32 k-points, bands at 2 k-points, spin-polarised): 94 s on 16 vCPUs (Intel Xeon)."]}}